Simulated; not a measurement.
{"title": "SiH₄(g) → SiH₃* + H*, at the two atoms of one dimer (bare In and bare P) on InP(001)-2×4 with mixed dimers", "sort": "dissociative adsorption", "process": "epitaxy on InP from the vapour, or its doping, pretreatment or contamination", "equation": "SiH₄(g) → SiH₃* + H*", "surface": "InP(001)-2×4 with mixed dimers: one In–P dimer on a whole layer of paired In atoms. It is clean. The site is the two atoms of one dimer (In and P), which are bare. In the equation, * marks a group on the surface.", "molecules": ["silane"], "series": [{"series": "dissociative adsorption, as the reaction changes (crystal: InP; face: (001)-2×4 with mixed dimers; cover of the other sites: none; at the two atoms of one dimer (bare In and bare P))", "what_changes": "the reaction", "here": "SiH₄(g) → SiH₃* + H*"}, {"series": "dissociative adsorption, as the crystal changes (reaction: SiH₄(g) → SiH₃* + H*; face: (001)-2×4 with mixed dimers; cover of the other sites: none; site: the two atoms of one dimer)", "what_changes": "the crystal", "here": "InP, at the two atoms of one dimer (bare In and bare P)"}, {"series": "dissociative adsorption, as the face changes (reaction: SiH₄(g) → SiH₃* + H*; crystal: InP; cover of the other sites: none)", "what_changes": "the face", "here": "(001)-2×4 with mixed dimers, at the two atoms of one dimer (bare In and bare P)"}], "method": {"slab": "The slab has 7 atomic layers, and was built at the bulk's r²SCAN+rVV10 lattice constants. Its lowest two layers are held, as is the underside's ending of H on three dangling bonds in four. The top's reconstruction and cover were chosen, and weren't tested against others. For this record DFT relaxed all but the 56 held atoms of the slab's 124 (In₅₀P₅₀H₂₄), in a periodic cell of 16.65 by 16.65 Å at 90° (2.77 nm²) that is 27.5 Å high.", "dft": "Plane-wave PAW DFT in our DFT code, with a cutoff of 510 eV (around which the plane waves fade out), the single k-point (0.25, 0.25), Gaussian smearing of 0.02 eV and a dipole correction. Each gas is one molecule in a box, at the same cutoff. Structures were converged on r²SCAN+rVV10's own forces, to 0.03 eV/Å unless a doubt says otherwise, by our optimiser, in which a learned potential only chooses the next point. Each energy is then a single point with a search for lower electronic states, magnetic ones included. The values in HSE06-D3(BJ), rev-vdW-DF2, RPBE and ωB97M-V are such single points on r²SCAN+rVV10's structures, and not those methods' own minima or saddles. RPBE has no dispersion term, so can put a state that dispersion binds, as it does a large adsorbed molecule, far too high.", "search": "Paths were searched with the potential PET-MAD (PET-MAD-S 1.6, learned from r²SCAN without spin), with D3(BJ) added. From 2 choices of reacting atoms it relaxed 101 poses with the bonds half made, tried to climb from 18 of them to saddles, and drove the bonds from 10 other starts, and found 13 paths, repeats included. The choices were of these sorts: SiH₃ goes to the In atom and H to the P atom; SiH₃ goes to the P atom and H to the In atom. 4 of the lowest paths were then tried in DFT. The record gives one that runs downhill from the gas if there is one, and otherwise the lowest, preferring those without side reactions. Each saddle has a negative curvature in DFT, and was followed down on both sides. A lower path, or another reaction altogether, may exist. Any barrier between the gas and the path's start wasn't searched for in DFT.", "zero_point_terms": "They are harmonic, from the vibrations of 11 atoms at and around the reacting bonds, with all the others held. Each is for r²SCAN+rVV10's own states, and needn't suit a method whose value is between others.", "warnings": "The optimiser's points go through the program's interface for dynamics, which can warn of a trajectory's energy whenever the search jumps to an unrelated structure. A real change of electronic state at a given structure shows against its single point, and is then listed as a doubt."}, "known_errors": ["This sort of step missed our check against measurements. Against 3 measured activation energies of hydrides' and HCl's sticking on Si(001) and Ge(001), with zero-point terms added and the lowest of our mechanisms for each, r²SCAN+rVV10 was off by 0.33 eV on average (98% of their mean size), and too low in each. On the same structures the error was 0.26 eV (77%) in HSE06-D3(BJ), 0.21 eV (62%) in rev-vdW-DF2, 0.19 eV (57%) in RPBE. An apparent activation energy of sticking is only a rough measure of the saddle's energy from the gas.", "In 94 random steps of this kind, a second search with two to four times the tries found a path more than 0.1 eV lower, or one with no barrier, in 6, where barriers averaged 1.0 eV. Six slower ones hadn't ended, and neither search can find a mechanism that wasn't among its routes.", "On our structures, mostly of non-metals, VASP's single points repeated 133 of r²SCAN+rVV10's barriers to 0.008 eV on average (1% of their mean size), and 159 reaction energies to 0.012 eV (1%). A finer k-mesh moved such values by under 0.01 eV on average (under 1%), and by 0.17 eV at most.", "Energies are electronic ones, extrapolated to no smearing, with no zero-point, thermal or entropy terms and no spin–orbit coupling. They hold for this slab and coverage, and the slab's size wasn't varied for this case."], "reacting_bonds": {"site_and_mechanism": "SiH₃ goes to the P atom and H to the In atom", "bonds_to_form": ["Si125–P3", "H126–In2"], "bonds_to_break": ["Si125–H126"]}, "outcome": "One saddle was found on the path.", "values": [{"quantity": "barrier", "definition": "The energy of the saddle less that of the path's start.", "eV": {"r²SCAN+rVV10": 0.76, "HSE06-D3(BJ)": 0.72, "rev-vdW-DF2": 0.8, "RPBE": 0.86, "ωB97M-V": 0.95}, "agreement": "The slab's 4 methods with dispersion span 0.23 eV, or 30% of r²SCAN+rVV10's value.", "zero_point_term_to_add_eV": {"r²SCAN+rVV10": -0.04}}, {"quantity": "saddle's energy from the gas", "definition": "The energy of the saddle less that of the reactants apart. It's negative where the saddle lies below the gas's level.", "eV": {"r²SCAN+rVV10": 0.54, "HSE06-D3(BJ)": 0.46, "rev-vdW-DF2": 0.65, "RPBE": 0.92, "ωB97M-V": 0.72}, "agreement": "The slab's 4 methods with dispersion agree on the sign, and span 0.26 eV, or 48% of r²SCAN+rVV10's value. RPBE, without dispersion, has the same sign as r²SCAN+rVV10.", "zero_point_term_to_add_eV": {"r²SCAN+rVV10": 0.0}}, {"quantity": "reverse barrier", "definition": "The energy of the saddle less that of the path's end.", "eV": {"r²SCAN+rVV10": 1.26, "HSE06-D3(BJ)": 1.32, "rev-vdW-DF2": 1.21, "RPBE": 1.18, "ωB97M-V": 1.48}, "agreement": "The slab's 4 methods with dispersion span 0.27 eV, or 21% of r²SCAN+rVV10's value.", "zero_point_term_to_add_eV": {"r²SCAN+rVV10": -0.01}}, {"quantity": "largest rise", "definition": "Each method's own largest rise from one state to a later one, between the reactants and the products, among the states that it calculated. In r²SCAN+rVV10 it's from the path's start to the saddle.", "eV": {"r²SCAN+rVV10": 0.76, "HSE06-D3(BJ)": 0.72, "rev-vdW-DF2": 0.8, "RPBE": 0.92, "ωB97M-V": 0.95}, "agreement": "The slab's 4 methods with dispersion span 0.23 eV, or 30% of r²SCAN+rVV10's value.", "zero_point_term_to_add_eV": {"r²SCAN+rVV10": -0.04}}, {"quantity": "adsorption energy", "definition": "The energy of the path's start less that of the reactants apart. It's negative where the gas binds, before it reacts. Only places near the reacting sites were searched.", "eV": {"r²SCAN+rVV10": -0.22, "HSE06-D3(BJ)": -0.26, "rev-vdW-DF2": -0.16, "RPBE": 0.06, "ωB97M-V": -0.23}, "agreement": "The slab's 4 methods with dispersion agree on the sign, and span 0.10 eV, or 45% of r²SCAN+rVV10's value. RPBE, without dispersion, has the opposite sign to r²SCAN+rVV10.", "zero_point_term_to_add_eV": {"r²SCAN+rVV10": 0.04}}, {"quantity": "reaction energy", "definition": "The energy of the path's end less that of the reactants apart. It's negative where the step releases energy. The product is the minimum in which this path ends, and may not be the lowest.", "eV": {"r²SCAN+rVV10": -0.72, "HSE06-D3(BJ)": -0.86, "rev-vdW-DF2": -0.57, "RPBE": -0.26, "ωB97M-V": -0.76}, "agreement": "The slab's 4 methods with dispersion agree on the sign, and span 0.29 eV, or 40% of r²SCAN+rVV10's value. RPBE, without dispersion, has the same sign as r²SCAN+rVV10.", "zero_point_term_to_add_eV": {"r²SCAN+rVV10": 0.0}}], "rate_constants": {"about": "log₁₀ of rates in s⁻¹ over one saddle at one site, by harmonic transition-state theory. Each takes its method's energies, and r²SCAN+rVV10's quantum vibrations of the atoms that the zero-point terms cover, with those under 50 cm⁻¹ raised to that. The spread is that of the methods with dispersion. It isn't the whole error, since tunnelling, other paths, anharmonic motion and the other atoms' entropy are left out. None is given where a barrier is too low for the theory, or from a molecule that the method binds by under 3kT. They haven't been checked against measurements, and aren't rates of growth or etching.", "tables": [{"of": "From the gas over the saddle. It's for a free site and an ideal gas at 1 Torr, and holds while adsorbed molecules mostly desorb again. None is given where they would mostly fill the site.", "rates": [{"celsius": 400, "log10_per_second": {"r²SCAN+rVV10": -1.4, "HSE06-D3(BJ)": -0.8, "rev-vdW-DF2": -2.2, "RPBE": -4.3, "ωB97M-V": -2.8}, "spread_in_decades": 2.0}, {"celsius": 550, "log10_per_second": {"r²SCAN+rVV10": -0.6, "HSE06-D3(BJ)": -0.1, "rev-vdW-DF2": -1.2, "RPBE": -2.9, "ωB97M-V": -1.7}, "spread_in_decades": 1.6}, {"celsius": 700, "log10_per_second": {"r²SCAN+rVV10": 0.0, "HSE06-D3(BJ)": 0.4, "rev-vdW-DF2": -0.5, "RPBE": -1.9, "ωB97M-V": -0.9}, "spread_in_decades": 1.3}]}, {"of": "From the path's start over the saddle. The molecule can desorb instead, so this doesn't rank gases by how readily they react.", "rates": [{"celsius": 400, "log10_per_second": {"r²SCAN+rVV10": 6.2, "HSE06-D3(BJ)": 6.4, "rev-vdW-DF2": null, "RPBE": null, "ωB97M-V": 4.7}}, {"celsius": 550, "log10_per_second": {"r²SCAN+rVV10": null, "HSE06-D3(BJ)": 7.4, "rev-vdW-DF2": null, "RPBE": null, "ωB97M-V": null}}]}, {"of": "Backwards from the path's end over the saddle.", "rates": [{"celsius": 400, "log10_per_second": {"r²SCAN+rVV10": 2.9, "HSE06-D3(BJ)": 2.4, "rev-vdW-DF2": 3.2, "RPBE": 3.5, "ωB97M-V": 1.2}, "spread_in_decades": 2.0}, {"celsius": 550, "log10_per_second": {"r²SCAN+rVV10": 4.6, "HSE06-D3(BJ)": 4.2, "rev-vdW-DF2": 4.9, "RPBE": 5.1, "ωB97M-V": 3.2}, "spread_in_decades": 1.7}, {"celsius": 700, "log10_per_second": {"r²SCAN+rVV10": 5.8, "HSE06-D3(BJ)": 5.5, "rev-vdW-DF2": 6.0, "RPBE": 6.2, "ωB97M-V": 4.6}, "spread_in_decades": 1.4}]}]}, "states": {"about": "All of these are r²SCAN+rVV10's, unless a key names another method. An atom's number is its place in the cell, and a bonded neighbour is any atom within about 1.3 times the sum of the covalent radii, which at a saddle can be a mere contact. Energies count from the surface before the step, with any arriving gas far away. An imaginary wavenumber is from DFT's curvature along a direction that the optimiser's model gave, so its size is a lower limit. Stiff vibrations are the harmonic ones above 1300 cm⁻¹, of the atoms around the reacting bonds alone. A slab's gap and edges are those of the whole thin slab at its k-points, surface states and underside included, so they aren't the material's own. Those points omit Γ, so they can overstate even the slab's gap, and serve only to compare states. Where a molecule has no bound empty level, its LUMO is a state of its box. The dipole is the whole cell's, and is positive where its positive end is on top.", "in_order": [{"state": "the surface before the step", "is": "a minimum", "bonded_neighbours_Å": {"In2": "P3 2.56, In11 2.82, In10 2.82", "P3": "In15 2.56, In14 2.56, In2 2.56"}, "bader_charges_e": {"In2": 0.45, "P3": -0.83}, "gap_eV": {"r²SCAN+rVV10": 1.38, "HSE06-D3(BJ)": 1.7}, "band_edges_from_the_vacuum_eV": {"r²SCAN+rVV10": {"highest_filled": -4.67, "lowest_empty": -3.29}, "HSE06-D3(BJ)": {"highest_filled": -4.77, "lowest_empty": -3.07}}, "dipole_e_Å": 0.25}, {"state": "the arriving gas", "is": "a molecule of SiH₄", "lengths_Å": {"Si125–H126": 1.48}, "stiff_vibrations_per_cm": [2237, 2242, 2243, 2244], "bonded_neighbours_Å": {"Si125": "H128 1.48, H127 1.48, H126 1.48, H129 1.48", "H126": "Si125 1.48"}, "bader_charges_e": {"Si125": 2.77, "H126": -0.69}, "homo_lumo_gap_eV": {"r²SCAN+rVV10": 8.81, "HSE06-D3(BJ)": 9.0}}, {"state": "the path's start", "is": "a minimum", "energy_eV": -0.22, "lengths_Å": {"Si125–P3": 3.76, "H126–In2": 2.36, "Si125–H126": 1.5}, "stiff_vibrations_per_cm": [2100, 2226, 2257, 2268], "bonded_neighbours_Å": {"In2": "P3 2.58, In10 2.82, In11 2.82", "P3": "In15 2.56, In14 2.56, In2 2.58", "Si125": "H127 1.48, H129 1.48, H128 1.48, H126 1.50", "H126": "Si125 1.50"}, "bader_charges_e": {"In2": 0.47, "P3": -0.84, "Si125": 2.76, "H126": -0.7, "sum over the atoms from the gas": 0.0}, "gap_eV": {"r²SCAN+rVV10": 1.38, "HSE06-D3(BJ)": 1.72}, "dipole_e_Å": 0.44}, {"state": "the saddle", "is": "a saddle", "energy_eV": 0.54, "lengths_Å": {"Si125–P3": 2.52, "H126–In2": 1.93, "Si125–H126": 1.7}, "angles_deg": {"H126–Si125–P3": 79, "Si125–H126–In2": 128}, "imaginary_wavenumber_per_cm": 342, "stiff_vibrations_per_cm": [1453, 2065, 2119, 2213], "bonded_neighbours_Å": {"In2": "H126 1.93, P3 2.62, In11 2.82, In10 2.82", "P3": "Si125 2.52, In14 2.56, In15 2.57, In2 2.62", "Si125": "H129 1.48, H127 1.50, H128 1.50, H126 1.70, P3 2.52", "H126": "Si125 1.70, In2 1.93"}, "bader_charges_e": {"In2": 0.52, "P3": -0.98, "Si125": 2.6, "H126": -0.58, "sum over the atoms from the gas": -0.04}, "gap_eV": {"r²SCAN+rVV10": 1.39, "HSE06-D3(BJ)": 1.73}, "dipole_e_Å": -0.02}, {"state": "the path's end", "is": "a minimum", "energy_eV": -0.72, "lengths_Å": {"Si125–P3": 2.23, "H126–In2": 1.73, "Si125–H126": 3.96}, "stiff_vibrations_per_cm": [1737, 2184, 2209, 2215], "bonded_neighbours_Å": {"In2": "H126 1.73, P3 2.72, In11 2.83, In10 2.83", "P3": "Si125 2.23, In15 2.60, In14 2.60, In2 2.72", "Si125": "H128 1.48, H129 1.48, H127 1.49, P3 2.23", "H126": "In2 1.73"}, "bader_charges_e": {"In2": 0.58, "P3": -1.25, "Si125": 2.65, "H126": -0.35, "sum over the atoms from the gas": 0.23}, "gap_eV": {"r²SCAN+rVV10": 1.35, "HSE06-D3(BJ)": 1.7}, "dipole_e_Å": 0.13}]}, "structures": {"about": "Positions in Å of the reacting groups and the atoms that hold them, with the vacuum along +z. The slab is periodic in its plane, so two bonded atoms may be printed a cell apart. The minima and saddles are r²SCAN+rVV10's.", "the path's start": "In2 8.38 7.41 15.52; P3 8.39 9.97 15.82; In10 6.04 6.27 14.44; In11 10.74 6.31 14.44; In14 6.48 10.34 14.17; In15 10.31 10.31 14.16; Si125 8.54 7.97 19.01; H126 8.31 7.04 17.86; H127 7.41 8.92 19.09; H128 8.59 7.13 20.23; H129 9.82 8.67 18.82", "the saddle": "In2 8.40 7.23 15.73; P3 8.39 9.84 15.63; In10 6.08 6.27 14.45; In11 10.72 6.30 14.44; In14 6.36 10.35 14.15; In15 10.42 10.33 14.14; Si125 8.45 9.45 18.12; H126 8.36 7.85 17.56; H127 7.76 10.77 18.28; H128 7.94 8.79 19.37; H129 9.91 9.61 18.29", "the path's end": "In2 8.39 7.10 16.10; P3 8.39 9.75 15.52; In10 6.22 6.29 14.47; In11 10.57 6.32 14.46; In14 6.30 10.33 14.09; In15 10.48 10.31 14.09; Si125 8.43 11.02 17.36; H126 8.39 7.09 17.84; H127 8.48 12.46 16.99; H128 7.21 10.78 18.17; H129 9.63 10.70 18.17"}, "run_times": ["relaxations with the learned potential PET-MAD and D3(BJ) (124 atoms): 37 s on 8 vCPUs (AMD EPYC).", "search for the step's paths with the learned potential PET-MAD and D3(BJ) (129 atoms): 2,711 s on 16 vCPUs (AMD EPYC).", "r²SCAN+rVV10 relaxation in our DFT code, with the learned potential PET-MAD choosing the steps, 4 runs (124 to 129 atoms): 104 to 542 s each on 16 vCPUs (AMD EPYC, Intel Xeon).", "r²SCAN+rVV10 single point in our DFT code, with a search for lower electronic states, 7 runs (124 to 129 atoms): 197 to 593 s each on 16 vCPUs (AMD EPYC, Intel Xeon, Intel Xeon 6975P-C).", "r²SCAN+rVV10 relaxation of a molecule in our DFT code, with the learned potential PET-MAD choosing the steps (5 atoms): 19 s on 8 vCPUs (AMD EPYC).", "r²SCAN+rVV10 single point of a molecule in our DFT code, with a search for lower electronic states (5 atoms): 20 s on 8 vCPUs (AMD EPYC).", "r²SCAN+rVV10 search for saddles and their ends in our DFT code, with the learned potential PET-MAD choosing the steps (129 atoms): 5,949 s on 16 vCPUs (Intel Xeon).", "rev-vdW-DF2 single point of a molecule in our DFT code, with a search for lower electronic states (5 atoms): 10 s on 8 vCPUs (AMD EPYC).", "RPBE single point of a molecule in our DFT code, with a search for lower electronic states (5 atoms): 6 s on 8 vCPUs (AMD EPYC).", "HSE06-D3(BJ) single point of a molecule in our DFT code, with a search for lower electronic states (5 atoms): 15 s on 8 vCPUs (AMD EPYC).", "ωB97M-V single point of a molecule in our DFT code, with a search for lower electronic states (5 atoms): 37 s on 8 vCPUs (AMD EPYC).", "rev-vdW-DF2 single point in our DFT code, with a search for lower electronic states (124 atoms): 137 s on 16 vCPUs (AMD EPYC).", "RPBE single point in our DFT code, with a search for lower electronic states (124 atoms): 253 s on 16 vCPUs (Intel Xeon).", "HSE06-D3(BJ) single point in our DFT code, with a search for lower electronic states (124 atoms): 2,282 s on 16 vCPUs (Intel Xeon).", "a run of our DFT code that needed more memory, 2 runs (124 to 129 atoms): 1,440 to 2,548 s each on 16 vCPUs (Intel Xeon).", "ωB97M-V single point in our DFT code, with a search for lower electronic states (124 atoms): 4,007 s on 32 vCPUs (AMD EPYC 9755).", "rev-vdW-DF2 single points on 3 structures in our DFT code, with a search for lower electronic states (129 atoms): 837 s on 16 vCPUs (Intel Xeon).", "RPBE single points on 3 structures in our DFT code, with a search for lower electronic states (129 atoms): 539 s on 16 vCPUs (Intel Xeon).", "HSE06-D3(BJ) single points on 3 structures in our DFT code, with a search for lower electronic states (129 atoms): 6,556 s on 16 vCPUs (Intel Xeon).", "ωB97M-V single points on 3 structures in our DFT code, with a search for lower electronic states (129 atoms): 11,617 s on 32 vCPUs (AMD EPYC 9755).", "r²SCAN+rVV10 force constants by finite differences in our DFT code, 4 runs (124 to 129 atoms): 1,364 to 3,383 s each on 16 vCPUs (AMD EPYC, AMD EPYC 9755, Intel Xeon).", "r²SCAN+rVV10 force constants by finite differences in our DFT code (5 atoms): 48 s on 8 vCPUs (AMD EPYC)."]}